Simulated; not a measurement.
{"formula": "KCo2Cl6", "space_group": "C2/c", "property": "magnetic ordering temperature, exchange couplings and magnons", "method": {"name": "r²SCAN+U+rVV10 (U = 2.3 eV on Co) fit to collinear orders' energies, with a classical Monte Carlo", "program": "The DFT code and UppASD 6.0.2", "known_error": "On oxides and fluorides with a U it was mostly too low, and came within a quarter of the measured ordering temperature for 7 of 9 in our first test but only 1 of 11 in a second, where it gave 0.1 to 2 times the measured one, and it was far too high for a ferromagnetic iodide."}, "notes": ["The couplings are from the energies of collinear orders, with the relaxed crystal held. 18 runs were made, in cells of up to 36 atoms. The k-meshes have 20 to 40 points.", "The Curie–Weiss temperature is much rougher than an ordering temperature, and can have the wrong sign where couplings compete.", "With the same couplings, quantum spins S would have mean-field and Curie–Weiss temperatures (S + 1)/S times as large as these classical ones.", "With a U the couplings and magnons may still be too strong. Classical spins order too low, which can hide that in the temperature.", "The remaining notes are on the crystal's structure and ground state.", "In our tests on five chlorides and bromides, the gap in r²SCAN with a U was up to 1.5 eV too narrow.", "r²SCAN+U+rVV10 can choose the wrong magnetic order, or give one to a crystal that really has none."], "caution": "Some of these results are doubtful; see the notes after them.", "values": {"neel_temperature_K": null}, "structure": {"cell": {"a": 12.471, "b": 13.424, "c": 6.103, "beta": 96.48}, "sites": [["K", "4e", 0, 0.1192, 0.25], ["Co", "8f", 0.1896, 0.4233, 0.2384], ["Cl", "8f", 0.1322, 0.0818, 0.7224], ["Cl", "8f", 0.125, 0.2926, 0.0542], ["Cl", "8f", 0.1271, 0.4322, 0.5721]], "relaxed_in": "r²SCAN+U+rVV10 (U = 2.3 eV on Co)", "starting_structure": "a calculated one from the Alexandria database"}, "ground_state": {"method": "r²SCAN+U+rVV10", "program": "dft", "energy_above_hull_meV_per_atom": 146, "magnetic_order": "antiferromagnetic"}, "notes_on_the_results": {"notes": ["Those differ slightly, which adds to the error of any difference between the runs, and can by itself fail a check.", "The fit is too poor for any of the figures below to be given as a value. Such a misfit comes from couplings of more than two spins, from orbitals that are filled differently in different orders, or from longer couplings than could be fitted.", "They are fitted to E = −Σ J e·e over pairs of unit vectors, so a positive J favours parallel spins. There are 7 couplings, out to 6.3 Å, which take in those of longer bonds. Of the couplings, 5 are too small to tell from none, and taken as none. The fit misses the energies by 3.9 meV per spin, where those energies span 38 meV per spin. The spins are Co 3.5 μB, by the orders' net moments.", "The chief couplings in meV, each with the first atom's number of such neighbours and how their spins lie: Co–Co −7.9 (2 at 3.68 Å, opposed), +18.7 (1 at 5.78 Å, parallel).", "All of one atom's couplings add up to: Co +34.6 meV. In such a sum each counts as positive where it favours this order. In the model, parallel spins lie 16 meV per spin above this order, with the structure held.", "In the model this order is stable against every small turn, so no spiral, canting or other order lies lower.", "In a classical Monte Carlo (UppASD) it orders at 41 K, against 134 K in mean field. In one direction its order has next to no stiffness, since its layers or chains are hardly coupled or since couplings cancel, and a lone layer or chain of such spins never quite orders. So the Monte Carlo's figure is only an estimate: the temperature at which the order spreads across the finite sample that was simulated, or across one of its layers. Whether and where the real crystal orders would depend on its anisotropy and on quantum fluctuations, which are left out. The Curie–Weiss temperature is +11 K for these classical spins.", "Magnons, by UppASD's linear spin-wave theory without anisotropy: their band is 30 meV wide, and long waves travel at 6.8 km/s in the fastest direction. The long waves' speed in the slowest direction couldn't be settled.", "The remaining notes are on the crystal's structure and ground state.", "The crystal's relaxation moved far from the starting structure."]}, "run_times": {"this_property": ["r²SCAN+U+rVV10 single point, 13 runs (spin-polarised): from 8 s (18 atoms, 40 k-points) to 39 s (36 atoms, 24 k-points) on 16 vCPUs, summing to 4.9 min.", "r²SCAN+U+rVV10 single point, 5 runs (spin-polarised): from 67 s (18 atoms, 40 k-points) to 9.9 min (36 atoms, 24 k-points) on 16 vCPUs, summing to 20 min.", "UppASD, classical Heisenberg Monte Carlo temperature scan with the model's ground state and spin waves (8 spins and 12 couplings per cell, supercells of some thousands of spins): 68 s on 16 vCPUs (AMD EPYC).", "Together these used 6.9 vCPU-hours."]}}